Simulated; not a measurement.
{"formula": "VSi2", "space_group": "P6_422", "property": "orbital make-up of the electronic states", "method": {"name": "r²SCAN, with Löwdin's projections of the states", "program": "our DFT code", "known_error": "In our tests on 61 crystals, our DFT code and VASP agreed within 0.05 eV on a centre and 1 point on a share nine times in ten, but another choice of orbitals often changes a share by 10 to 60% of itself, and typically moves a centre by 0.1 eV, or by 0.3 for an early metal's d and 0.7 for a metal's p."}, "notes": ["Our DFT code projects the states on free atoms' orbitals, made orthogonal by Löwdin's method, and our own script averages over energy, so counts and shares are approximate.", "A shell's centre is the mean energy of the middle 80% of its filled states, over all its element's atoms, and its marks are the means around their 10% and 90% points. Its count includes its share of the bonds, so a formally empty shell has one too.", "Energies are from the Fermi level, and states are counted down to −17 eV. A shell may have gaps between its marks, so its centre is a mean and needn't be a level. Weight in a distant band can pull a mark far out, and the centre too.", "Densities of states are of both spins, and are converged to about 5%, except beside narrow peaks and in dips. Those at the Fermi level are averaged over about 0.1 eV, so beside a steep edge they take in its tail.", "The rest of the states lies in shells that aren't named, such as most elements' outer s, or in no orbital, as between the atoms. Most metals' empty p shells aren't projected on, so their neighbours' counts and shares take in part of that weight."], "caution": "The crystal's structure or ground state is in some doubt; see the notes after the results.", "structure": {"cell": {"a": 4.53, "c": 6.325}, "sites": [["V", "3c", 0.5, 0, 0], ["Si", "6i", 0.1626, 0.3252, 0]], "relaxed_in": "r²SCAN", "starting_structure": "a measured one from the Crystallography Open Database"}, "values": {"filled_shells": {"V 3d": {"electrons_per_atom": 4.2, "centre_eV": -2.13, "lower_mark_eV": -5.8, "upper_mark_eV": -0.5}, "Si 3p": {"electrons_per_atom": 2.8, "centre_eV": -4.81, "lower_mark_eV": -10.3, "upper_mark_eV": -1.7}}, "states_at_the_fermi_level_per_eV_per_atom": 0.52, "mean_states_per_eV_per_atom_in_ranges_from_the_fermi_level": {"−1.5 to 0 eV": 0.42, "−0.3 to 0 eV": 0.42, "0 to 0.3 eV": 0.52, "0 to 1.5 eV": 0.29}, "shares_at_the_fermi_level_percent": {"V 3d": 82, "Si 3p": 12, "the rest": 6}, "states_at_the_fermi_level_per_eV_per_atom_of_its_element": {"V 3d": 1.29, "Si 3p": 0.091}}, "ground_state": {"method": "r²SCAN", "program": "our DFT code", "energy_above_hull_meV_per_atom": 0, "magnetic_order": "ferromagnetic", "kind_of_order_is_decided_in_this_method": false}, "notes_on_the_results": {"notes": ["Within 1.5 eV of the Fermi level the density of states, per eV and atom and averaged over about 0.1 eV, is highest (0.76) at the upper end of that range. Within 1.5 eV of the Fermi level it is lowest (0.016) at +1.05 eV.", "The remaining notes are on the crystal's structure and ground state.", "The magnetic order is undecided, since the lowest states are too close to rank with confidence. DFT often gives a metal weak moments that the real one lacks, so this one's may not be real."]}, "run_times": {"this_property": ["Our DFT code, r²SCAN single point with density of states, 2 runs (9 atoms, 3,179-point k-mesh for the density of states, spin-polarised): 21 s (486 k-points) and 57 s (1,764 k-points) on 16 vCPUs (AMD EPYC)."]}}